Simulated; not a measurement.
{"step": "Sc(N(CH3)2)3* → Sc(CH3NCH2)(N(CH3)2)2* + H*", "face": "Al₃Sc(111)", "about": "Part of a network of reactions for the thermal atomic layer deposition of Al3Sc on itself. The slab was cut from the crystal at rev-vdW-DF2's lattice (a = 4.094 Å), and is 7.3 Å thick, with its lowest 50% of atoms held and Al and Sc outermost. In rev-vdW-DF2 it had the lowest surface energy of 9 endings of 5 low-index faces that aren't polar, each in its smallest cell, at chemical potentials midway between those of the film's equilibria with its two neighbouring solids. In rev-vdW-DF2's tests of this slab with Cl, CO and an adatom, a finer k-mesh than the energies' moved an energy of adsorption by up to 0.03 eV (2.3%), a wider cell (where the site was the same) by 0.04 eV (2.8%), and more held layers by 0.11 eV (7.6%), where the percentages are of those energies' mean size.", "method": "Plane-wave PAW DFT in our DFT code. rev-vdW-DF2 made the structures and vibrations, from starts that learned potentials proposed, and r²SCAN+rVV10, optB88-vdW and RPBE are single points on those structures. optB88-vdW is close kin to rev-vdW-DF2, so their agreement shows little, and RPBE has no dispersion, so it binds large fragments too weakly. A star marks what is adsorbed. Each fragment is alone in its cell on a clean face, where a film that grows is crowded and rough. Energies are electronic, with no zero-point energy unless they say so. The slab is Al84Sc28, with its lowest 56 atoms held, in a cell of 2.03 nm² by 25 Å, with a dipole correction. Its k-mesh is 2×2 shifted for structures and 2×2 shifted for energies, which are extrapolated from a Gaussian smearing of 0.2 eV. Each energy had a search for lower electronic states. rev-vdW-DF2's also tested for a magnet, and the other methods have spin only where it found one. Wavenumbers are with the slab held still, so by the reduced mass the stretch of a bond to one of its atoms is too low, by up to about half where that atom is much the lighter. Reactants and products are each at their lowest found, and apart, from runs that aren't among those timed here. For a metal complex that any cycle doses, a whole silane, H2, O2, O3 and N2O, that is only among the forms in which it lands from the gas. Free molecules and solids were relaxed in rev-vdW-DF2 too, in cells and meshes of their own, and each method has one cutoff for them and the slab. Atoms count as bonded within 1.22 times the sum of their covalent radii plus 0.1 Å, and hollows of different stacking aren't told apart.", "search": "The learned potential PET-MAD began 18 scans and 40 guesses with the bonds half made, and refined the lowest, which it also tried at 24 other places. Another learned potential climbed from 32 copies of the lowest tops. DFT tried 3 of the lowest paths, and a lower one may exist. Moves between sites and conformers are taken to be faster than the step. One calculator jumped between all these structures, which is the likely cause of any warning on its trajectory's energy.", "known_errors": ["Against 15 barriers of small molecules on Ru, Rh, Ir and NiAl, derived from measurements (three are those of functionals that match molecular beams, one of them RPBE), the mean absolute error was 0.41 eV (46% of the mean size) in rev-vdW-DF2, 0.50 (55%) in r²SCAN+rVV10, 0.35 (39%) in optB88-vdW and 0.16 (18%) in RPBE. On average rev-vdW-DF2 put the 7 from the gas 0.56 eV (77%) too low, the 5 splittings on the surface 0.29 eV (31%) too low and the 3 recombinations 0.28 eV (22%) too high. In rev-vdW-DF2, 29 differences between them of over 0.2 eV (0.87 on average) were 58% off, and 86% had the right sign. So rev-vdW-DF2 missed our pass mark (0.2 eV and 25%, with differences under 50% off and 85% right in sign). RPBE met it. Trends between faces are barely tested. No measured case had a halogen, a precursor or a large ligand, or was on Mo or a silicide.", "In all 26 whole reactions that were checked against tabulated enthalpies (of metal halides, carbonyls and RuO₄), all four methods put the way from the gaseous precursor to the film too far uphill, by a mean 1.6 to 1.9 eV a molecule (47% to 57% of the mean size). Their spread doesn't show this error, and how it's shared among the steps is unknown.", "A random 162 steps were searched again on PET-MAD alone, about three times as hard and from another seed. In rev-vdW-DF2 its top was over 0.1 eV lower (about 14% of a typical barrier) in 24, and that much higher in 11. Only 10 of the lower ones were converged saddles that lead to the products, and those were at most 0.5 eV lower.", "As a test of the program alone, VASP made r²SCAN+rVV10 single points on the same structures for 1099 steps of smaller fragments without spin. Its barriers differed from our DFT code's by a mean 0.004 eV (0.6% of their mean size), and by at most 0.03."], "outcome": "The top is a saddle that was converged on DFT's forces, with a negative curvature along its mode. DFT relaxations from its two sides gave the structures before and after it. Those could stop at 0.05 eV/Å, so either may be a shelf and no true minimum.", "top_above_the_reactants_eV": {"rev-vdW-DF2": 0.75, "r²SCAN+rVV10": 0.79, "optB88-vdW": 0.81, "RPBE": 0.91, "range": "0.16 eV, 20% of their mean size (0.06 eV without RPBE)"}, "top_above_the_free_molecule_eV": {"rev-vdW-DF2": -2.01, "r²SCAN+rVV10": -2.15, "optB88-vdW": -2.12, "RPBE": 0.16, "range": "2.31 eV, 143% of their mean size (0.14 eV without RPBE)", "signs": "differ, but only by RPBE's"}, "reaction_energy_eV": {"rev-vdW-DF2": -0.02, "r²SCAN+rVV10": -0.12, "optB88-vdW": 0.06, "RPBE": 0.18, "range": "0.30 eV, of values near zero (0.18 eV without RPBE)", "signs": "differ"}, "rates": {"about": "By transition-state theory, at kT/h over the highest in free energy of the top and the two sides, with no tunnelling, diffusion or count of equivalent paths. Where two fragments meet, a constant is per site, and is to be multiplied by both coverages. The adsorbate's atoms vibrate harmonically on a rigid slab, with imaginary modes and those under 50 cm⁻¹ raised to that, which understates the entropy of what is loosely bound.", "°C": [200, 300, 400], "forward": {"rev-vdW-DF2_zero_point_change_to_the_top_eV": -0.19, "rev-vdW-DF2_prefactor_over_the_top_at_300_°C_per_s": "5.6e+12", "log10_rate_constant_per_s": {"rev-vdW-DF2": [6.7, 7.8, 8.6], "r²SCAN+rVV10": [6.2, 7.4, 8.3], "optB88-vdW": [6.0, 7.3, 8.1], "RPBE": [5.0, 6.4, 7.4], "range": [1.7, 1.4, 1.2], "range_without_RPBE": [0.7, 0.5, 0.5]}}, "backward": {"rev-vdW-DF2_zero_point_change_to_the_top_eV": 0.01, "rev-vdW-DF2_prefactor_over_the_top_at_300_°C_per_s": "5.4e+12", "log10_rate_constant_per_s": {"rev-vdW-DF2": [4.4, 5.9, 7.0], "r²SCAN+rVV10": [2.9, 4.6, 5.9], "optB88-vdW": [4.5, 6.0, 7.1], "RPBE": [4.7, 6.2, 7.2], "range": [1.8, 1.6, 1.3], "range_without_RPBE": [1.6, 1.4, 1.2]}}, "from_the_gas": {"about": "Of an ideal gas that is trapped at every collision, and then either leaves or takes this step, on 15 sites a nm².", "collisions_per_site_and_s_at_10_Pa": [6100.0, 5500.0, 5100.0], "log10_chance_per_collision": {"rev-vdW-DF2": [0.0, 0.0, 0.0], "r²SCAN+rVV10": [0.0, 0.0, 0.0], "optB88-vdW": [0.0, 0.0, 0.0], "RPBE": [-7.9, -7.7, -7.5], "range": [7.9, 7.7, 7.5], "range_without_RPBE": [0.0, 0.0, 0.0]}}}, "in_rev-vdW-DF2": {"apart": {"Sc(N(CH3)2)3*": "Sc to 3 Al and 3 Sc; N to 1 Sc (×3)", "Sc(CH3NCH2)(N(CH3)2)2*": "Sc to 2 Al and 1 Sc; C to 1 Al and 1 Sc; H to 1 Sc; N to 1 Al and 1 Sc; N to 1 Sc", "H*": "H to 2 Al and 1 Sc"}, "along_the_path": {"before": {"eV_against_the_top_on_the_structures_mesh": -0.75, "parting_C25–H26_Å": 1.11, "bonded": "Sc to 3 Al and 3 Sc; N to 1 Sc (×3)"}, "top": {"eV_against_the_top_on_the_structures_mesh": 0.0, "parting_C25–H26_Å": 1.75, "bonded": "Sc to 3 Al and 3 Sc; N to 1 Sc (×3); C to 1 Sc; H to 1 Al and 1 Sc"}, "after": {"eV_against_the_top_on_the_structures_mesh": -0.19, "parting_C25–H26_Å": 2.58, "bonded": "Sc to 3 Al and 2 Sc; N to 1 Sc (×3); C to 1 Sc; H to 2 Al and 1 Sc"}}, "at_the_top": {"bonds_to_the_slab_Å": {"Sc1–Al(s)": [2.88, 2.88, 2.88], "Sc1–Sc(s)": [3.54, 3.55, 3.7], "N6–Sc(s)": [2.3], "N15–Sc(s)": [2.29], "N24–Sc(s)": [2.49], "C25–Sc(s)": [2.56], "H26–Sc(s)": [1.96], "H26–Al(s)": [1.97]}, "own_bonds_Å": {"Sc1–N6": 2.27, "C2–N6": 1.48, "N6–C7": 1.48, "Sc1–N15": 2.26, "C11–N15": 1.48, "N15–C16": 1.48, "Sc1–N24": 2.28, "C20–N24": 1.48, "N24–C25": 1.37}, "bader_charge_e": -0.84, "bader_charges_e": {"Sc1": 1.6, "C2": 0.28, "N6": -1.2, "C7": 0.29, "C11": 0.28, "N15": -1.2, "C16": 0.29, "C20": 0.28, "N24": -1.22, "C25": 0.33}, "work_function_eV": {"clean": 4.43, "with_it": 3.67}, "d_band_centre_of_the_bonded_atoms_when_clean_eV": 1.96, "largest_move_of_a_slab_atom_Å": 0.49, "wavenumbers_cm-1": "777i 61 76 79 86 97 115 136 143 158 160 163 171 177 185 207 213 234 247 249 260 261 278 299 347 363 379 407 446 457 487 805 864 870 907 996 1013 1016 1064 1067 1069 1075 1076 1079 1114 1117 1179 1183 1200 1241 1319 1376 1379 1388 1400 1402 1406 1412 1417 1426 1433 1437 1439 1442 1450 1454 1457 2811 2822 2835 2846 2886 2889 2890 2895 2897 2945 2970 2974 2975 2981 2991 3032 3077", "structure_Å": "Sc1 0.00 0.00 1.88; C2 -2.53 -0.96 3.12; H3 -2.16 -0.61 4.12; H4 -2.91 -0.09 2.57; H5 -3.39 -1.62 3.32; N6 -1.48 -1.65 2.36; C7 -1.06 -2.81 3.16; H8 -1.92 -3.48 3.38; H9 -0.63 -2.51 4.14; H10 -0.31 -3.41 2.63; C11 0.54 2.59 3.10; H12 0.46 3.67 3.36; H13 0.67 2.05 4.06; H14 1.45 2.48 2.50; N15 -0.64 2.12 2.35; C16 -1.83 2.38 3.19; H17 -1.93 3.46 3.40; H18 -1.77 1.87 4.17; H19 -2.75 2.05 2.68; C20 2.26 -1.77 3.09; H21 1.51 -2.47 2.71; H22 3.25 -2.24 2.95; H23 2.10 -1.62 4.18; N24 2.17 -0.47 2.39; C25 3.30 0.28 2.54; H26 4.53 0.28 1.30; H27 4.06 -0.07 3.25; H28 3.20 1.37 2.47; Sc(s) -2.06 -2.38 0.26; Sc(s) 3.21 -0.57 0.14; Sc(s) -1.02 3.00 0.28; Al(s) -1.85 0.36 -0.30; Al(s) 1.24 1.42 -0.31; Al(s) 0.66 -1.79 -0.28; Al(s) 6.02 0.29 0.00"}}, "notes": ["Whatever has over nine atoms other than H is in a wider cell than the rest. Each energy is taken against its own cell's clean slab."], "run_times": ["a search for a fragment's poses with the learned potential PET-MAD (140 atoms): 2,097 s on 16 vCPUs (AMD EPYC).", "a search for a step's saddles with the learned potential PET-MAD (140 atoms): 2,801 s on 16 vCPUs (AMD EPYC).", "rev-vdW-DF2 search for a saddle and its ends in our DFT code, with the learned potential PET-MAD choosing the steps (140 atoms): 1,826 s on 16 vCPUs (AMD EPYC).", "rev-vdW-DF2 relaxation of a slab in our DFT code (112 atoms): 53 s on 16 vCPUs (AMD EPYC).", "rev-vdW-DF2 single point on a slab in our DFT code, with a search for lower electronic states, 3 runs (112 to 140 atoms): 30 to 373 s each on 16 vCPUs (AMD EPYC).", "r²SCAN+rVV10 single point on a slab in our DFT code, with a search for lower electronic states, 2 runs (112 to 140 atoms): 126 s each on 16 vCPUs (AMD EPYC).", "optB88-vdW single point on a slab in our DFT code, with a search for lower electronic states, 2 runs (112 to 140 atoms): 43 to 50 s each on 16 vCPUs (AMD EPYC).", "RPBE single point on a slab in our DFT code, with a search for lower electronic states, 2 runs (112 to 140 atoms): 31 to 39 s each on 16 vCPUs (AMD EPYC).", "searches for saddles and their ends with a learned potential, and not DFT (140 atoms): 31 s on one shared H100.", "rev-vdW-DF2 force constants of an adsorbate by finite differences in our DFT code, 5 runs (140 atoms): 513 to 1,760 s each on 16 vCPUs (AMD EPYC)."]}